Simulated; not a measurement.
{"formula": "Mg16Al13", "space_group": "Cm", "property": "orbital make-up of the electronic states", "method": {"name": "r²SCAN, with Löwdin's projections of the states", "program": "our DFT code", "known_error": "In our tests on 61 crystals, our DFT code and VASP agreed within 0.05 eV on a centre and 1 point on a share nine times in ten, but another choice of orbitals often changes a share by 10 to 60% of itself, and typically moves a centre by 0.1 eV, or by 0.3 for an early metal's d and 0.7 for a metal's p."}, "notes": ["Our DFT code projects the states on free atoms' orbitals, made orthogonal by Löwdin's method, and our own script averages over energy, so counts and shares are approximate.", "A shell's centre is the mean energy of the middle 80% of its filled states, over all its element's atoms, and its marks are the means around their 10% and 90% points. Its count includes its share of the bonds, so a formally empty shell has one too.", "Energies are from the Fermi level, and states are counted down to −17 eV. A shell may have gaps between its marks, so its centre is a mean and needn't be a level. Weight in a distant band can pull a mark far out, and the centre too.", "Densities of states are of both spins, and are converged to about 5%, except beside narrow peaks and in dips. Those at the Fermi level are averaged over about 0.1 eV, so beside a steep edge they take in its tail."], "caution": "Some of these results are doubtful; see the notes after them.", "structure": {"cell": {"a": 10.427, "b": 14.685, "c": 9.012, "beta": 124.89}, "sites": [["Mg", "2a", 0, 0, 0], ["Mg", "2a", 0.0047, 0, 0.3489], ["Mg", "2a", 0.3166, 0, 0.0594], ["Mg", "2a", 0.3567, 0, 0.6878], ["Mg", "4b", 0.0175, 0.306, 0.6629], ["Mg", "4b", 0.0445, 0.3615, 0.3525], ["Mg", "4b", 0.2028, 0.2007, 0.0311], ["Mg", "4b", 0.3306, 0.326, 0.3527], ["Mg", "4b", 0.3456, 0.3411, 0.7471], ["Mg", "4b", 0.447, 0.1564, 0.9497], ["Al", "2a", 0.6271, 0, 0.6566], ["Al", "2a", 0.6385, 0, 0.1714], ["Al", "2a", 0.8171, 0, 0.5354], ["Al", "4b", 0.0957, 0.093, 0.7143], ["Al", "4b", 0.1857, 0.1842, 0.5318], ["Al", "4b", 0.2294, 0.4074, 0.9818], ["Al", "4b", 0.2754, 0.0908, 0.3432], ["Al", "4b", 0.4989, 0.3153, 0.1612]], "relaxed_in": "r²SCAN", "starting_structure": "a calculated one from the Alexandria database"}, "values": {"filled_shells": {"Al 3p": {"electrons_per_atom": 3.0, "centre_eV": -3.31, "lower_mark_eV": -6.7, "upper_mark_eV": -0.9}}, "states_at_the_fermi_level_per_eV_per_atom": 0.34, "mean_states_per_eV_per_atom_in_ranges_from_the_fermi_level": {"−1.5 to 0 eV": 0.34, "−0.3 to 0 eV": 0.33, "0 to 0.3 eV": 0.37, "0 to 1.5 eV": 0.42}, "shares_at_the_fermi_level_percent": {"Al 3p": 41, "the rest": 59}, "states_at_the_fermi_level_per_eV_per_atom_of_its_element": {"Al 3p": 0.31}}, "ground_state": {"method": "r²SCAN", "program": "our DFT code", "energy_above_hull_meV_per_atom": 5, "magnetic_order": "none"}, "notes_on_the_results": {"notes": ["Within 1.5 eV of the Fermi level the density of states, per eV and atom and averaged over about 0.1 eV, is highest (0.46) at +0.40 eV. Within 1.5 eV of the Fermi level it is lowest (0.25) at −0.70 eV.", "The rest of the states lies in shells that aren't named, such as most elements' outer s, or in no orbital, as between the atoms. At the Fermi level it is so large that the named shells are a poor description. Most metals' empty p shells aren't projected on, so their neighbours' counts and shares take in part of that weight."]}, "run_times": {"this_property": ["Our DFT code, r²SCAN single point with density of states (29 atoms, 5×5×5 k-mesh, 9×9×9 k-mesh for the density of states): 3.1 min on 16 vCPUs (AMD EPYC)."]}}